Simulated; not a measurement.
{"title": "Diffusion of Mo through C49 TiSi₂, by Ti vacancies", "series": ["Guests in C49 TiSi₂, on the Ti site", "Mo in silicides, on a metal's site"], "method": "Plane-wave PAW DFT in our DFT code, in a neutral periodic cell of the ideal crystal, of fixed size, at 0 K, with no zero-point energy or spin–orbit coupling. The learned potentials PET-MAD-S 1.6 and PET-OMat-S 1.0 proposed starting structures, and give none of the values. r²SCAN relaxed them with quicker settings: a 2×2×2 k-mesh, a smearing of 0.2 eV, coarser grids, larger cores for a host's late metals, and plane waves that fade out around 390 eV. r²SCAN's energies are single points at those structures, on a 5×5×5 mesh (interpolated from a coarser one) with that cutoff at 450 eV and a search for lower electronic and magnetic states, and are extrapolated from a smearing of 0.1 eV to none. PBEsol, RPBE and optB86b-vdW gave single points on the coarse mesh, with spin only where r²SCAN has moments and with those structures stretched to each one's own lattice, and take r²SCAN's correction for the mesh.", "search": "As the barrier was high, each potential led a search of its own. In the one that is kept, the potential found 37 forms and tried 248 paths between them. Over both, r²SCAN made 58 relaxations, screened the saddles that could matter by single points, and made 60 climbing-image elastic bands, from bent starts. No saddle's vibrations were calculated. The search allows one vacancy, within 6.0 Å of the guest, and at most one host atom on a wrong site, so it leaves out clusters of vacancies. This is diffusion through the perfect lattice, while in a real film grain boundaries are often much faster.", "definitions": "The migration barrier is the highest saddle of the lowest path found on which the guest can travel without end, over the defect's lowest form. The pair has to travel as a whole, so the vacancy must also get round the guest, or leave it and come back. A binding energy is positive where the two attract. The activation energies are the highest saddle over the lone guest on its site, with and without the cost of making the vacancy, and hold at low temperature while few guests are paired. But where a vacancy costs less than the binding energy, most guests on these sites are paired in equilibrium, so the one with equilibrium vacancies counts from the pair, and equals the migration barrier. Clusters aren't allowed for. A guest that prefers another sort of site has to pay that difference too. A removed host atom goes to a reservoir at either of two limits. Each is where the host meets that pure element (hexagonal close-packed Ti; diamond-cubic Si) or, if that comes first, where the other element's vacancies cost nothing. Each method has its own limits, which are named as in r²SCAN. These are outer bounds, which ignore antisites, the host's other compounds and any that the guest would form. A relaxation volume is by how much the defect would swell the crystal at a fixed shape (which the bulk modulus also assumes), and directions are on the conventional cell's three axes.", "known_errors": "Against measurements, the main method's activation energies with equilibrium vacancies, taken at a pure element's chemical potential or midway between the two and not at these records' narrower limits, were 51% off on average (2.25 eV, and at worst 101% too high, for Mo in MoSi₂) for 10 cases in TiC, ZrC, NbC, NiAl, MoSi₂, TiSi₂, CoSi₂ and TiN, and 9 were too high. That misses our mark for the values. The other functionals erred alike. The cell's size and the search's limits explain a part. The rest, which wasn't tested, is probably that real samples are off stoichiometry, and diffuse by clusters of defects or along boundaries. So diffusion in a real film may be many decades faster. The barrier wasn't checked apart from the other terms. In tests, a final mesh 1.6 times as dense moved 9 barriers by 0.01 eV on average (0.4% of their size, and 0.03 eV at most), and 21 vacancies' formation energies by 0.03 eV on average (1.4% of their size, and 0.13 eV at most). Cells of twice the size moved 14 barriers by 0.09 eV on average (3.0% of their size, and 0.39 eV at most), and 12 vacancies' formation energies by 0.07 eV on average (2.3% of their size, and 0.29 eV at most). VASP in our DFT code's place moved 7 barriers by 0.01 eV on average (0.3% of their size, and 0.02 eV at most), and 4 vacancies' formation energies by 0.01 eV on average (0.3% of their size, and 0.02 eV at most). The search can miss a lower path or form. Of 53 routes that a test searched again, twice as hard and with other potentials, 4 ended with a saddle or a resting form over 0.1 eV lower, and 2 with one that much higher, by up to 23% of the barrier. Binding energies are less sure in proportion. The denser mesh moved 7 of them by 0.03 eV on average (9% of their size, and 0.06 eV at most), and the larger cells moved 10 by 0.04 eV (10%, and 0.14 eV at most).", "host": {"name": "C49 TiSi₂", "structure": "ZrSi₂ type (C49)", "space_group": "Cmcm (63)", "r²SCAN lattice constants, Å": [3.527, 13.514, 3.565], "r²SCAN bulk modulus, GPa": 139, "supercell": "120 sites, at least 13.2 Å from their images", "formation energy, eV per atom": {"r²SCAN": -0.55, "PBEsol": -0.67, "RPBE": -0.52, "optB86b-vdW": -0.57}, "r²SCAN mean Bader charges, e": {"Ti": 1.25, "Si": -0.62}, "r²SCAN chemical potentials, in eV from the pure elements'": {"Ti-rich (where Si vacancies cost nothing)": {"Ti": -0.25, "Si": -0.71}, "Si-rich": {"Ti": -1.66, "Si": 0.0}}}, "values": {"migration barrier, eV": {"r²SCAN": 5.22, "PBEsol": 5.08, "RPBE": 4.65, "optB86b-vdW": 4.89}, "vacancy's formation energy, eV": {"against pure Ti": {"r²SCAN": 2.93, "PBEsol": 2.94, "RPBE": 2.59, "optB86b-vdW": 2.79}, "Ti-rich (where Si vacancies cost nothing)": {"r²SCAN": 2.68, "PBEsol": 2.94, "RPBE": 2.4, "optB86b-vdW": 2.79}, "Si-rich": {"r²SCAN": 1.27, "PBEsol": 0.93, "RPBE": 1.03, "optB86b-vdW": 1.09}}, "activation energy with equilibrium vacancies, eV": {"Ti-rich (where Si vacancies cost nothing)": {"r²SCAN": 7.64, "PBEsol": 7.77, "RPBE": 6.85, "optB86b-vdW": 7.46}, "Si-rich": {"r²SCAN": 6.23, "PBEsol": 5.75, "RPBE": 5.47, "optB86b-vdW": 5.76}}, "binding energy of the lowest pair, eV": {"r²SCAN": 0.26, "PBEsol": 0.26, "RPBE": 0.21, "optB86b-vdW": 0.22}, "activation energy at a fixed concentration of vacancies, eV": {"r²SCAN": 4.96, "PBEsol": 4.82, "RPBE": 4.44, "optB86b-vdW": 4.67}, "r²SCAN binding energy of a pair 4.69 Å apart, partly with the quicker settings, eV": 0.06, "the path's highest hop that moves the guest": {"in which": "an atom of Si moves 3.02 Å and the guest moves 2.86 Å", "its top over the lowest pair, eV": {"r²SCAN": 5.22, "PBEsol": 5.08, "RPBE": 4.65, "optB86b-vdW": 4.89}}, "directions": "That barrier is for travel along [0 0 1] or any equivalent. A vacancy that goes further than 6.0 Å from the guest wasn't tried, and might open more directions at that barrier.", "migration barrier within the (0 1 0) plane or any equivalent (an upper bound), eV": {"r²SCAN": 5.49, "PBEsol": 5.66, "RPBE": 5.08, "optB86b-vdW": 5.28}, "migration barrier in all three dimensions (an upper bound), eV": {"r²SCAN": 6.86, "PBEsol": 7.08, "RPBE": 6.31, "optB86b-vdW": 6.65}, "agreement": "r²SCAN, PBEsol, RPBE and optB86b-vdW put the migration barrier from 4.65 to 5.22 eV, a spread of 11% of r²SCAN's value."}, "rates": {"about": "Each is log₁₀ of a rate in s⁻¹, as ν exp(−E/kT) with that functional's energy. ν is 4.9 THz, the frequency in a sine-shaped well of the limiting hop's r²SCAN height, length and mass. That leaves out the entropy and the number of equivalent hops, which can add two or more decades, and an error of 0.1 eV is 0.75 decades at 400 °C.", "one pair's passages over the highest saddle": {"100 °C": {"r²SCAN": -57.7, "PBEsol": -55.9, "RPBE": -50.2, "optB86b-vdW": -53.3}, "400 °C": {"r²SCAN": -26.4, "PBEsol": -25.3, "RPBE": -22.2, "optB86b-vdW": -23.9}, "800 °C": {"r²SCAN": -11.8, "PBEsol": -11.2, "RPBE": -9.2, "optB86b-vdW": -10.3}}}, "the lowest form, in r²SCAN": {"form": "The guest is on a site of Ti, 0.06 Å from its centre. Empty site: Ti (3.4 Å from the guest).", "guest's nearest atoms' distances, Å": {"Si": [2.57, 2.57, 2.59, 2.59, 2.62, 2.64, 2.64, 2.65, 2.91, 2.91]}, "guest's Bader charge, e": 0.33, "guest's Bader volume, Å³": 15.2, "guest's moment, μB": 0.0, "relaxation volume, Å³": -7.3, "atoms around the guest (x y z from it, Å)": "Si 1.76 0.74 1.72; Si -1.76 0.74 1.72; Si 1.72 0.76 -1.79; Si -1.72 0.76 -1.79; Si 0.00 -1.93 1.77; Si 1.78 -1.95 -0.02; Si -1.78 -1.95 -0.02; Si 0.00 -1.94 -1.80; Si -1.65 2.40 -0.07; Si 1.65 2.40 -0.07; Ti 0.00 2.85 1.79"}, "the highest saddle, in r²SCAN": {"on a hop in which": "an atom of Si moves 3.02 Å and the guest moves 2.86 Å", "guest's nearest atoms' distances, Å": {"Si": [2.36, 2.36, 2.46, 2.5, 2.68, 3.03], "Ti": [2.64]}, "guest's Bader charge, e": 0.06, "guest's Bader volume, Å³": 17.8, "guest's moment, μB": 0.41, "relaxation volume, Å³": 5.4, "atoms around the guest (x y z from it, Å)": "Si 1.30 -1.12 -1.62; Si 0.02 1.68 -1.66; Si 1.15 -0.77 2.03; Si -2.33 0.86 0.22; Ti -0.62 1.33 2.19; Si -2.14 -0.92 -1.33; Si -2.18 -0.93 1.90; Si -0.55 3.23 0.30; Ti 2.93 -1.50 0.28"}, "path": {"about": "Energies here are r²SCAN's with the quicker settings, over form A, which is the lowest with the final ones. These hops can be repeated without end, and each round advances the guest by 1.78 Å along [0 0 1] on average.", "forms": {"A": {"energy, eV": 0.0, "form": "The guest is on a site of Ti, 0.06 Å from its centre. Empty site: Ti (3.4 Å from the guest)."}, "B": {"energy, eV": 0.08, "form": "The guest is on a site of Ti, 0.08 Å from its centre. Empty site: Ti (3.6 Å from the guest)."}, "C": {"energy, eV": 3.55, "form": "The guest lies off the sites, 0.83 Å from the nearest. Empty or shared sites: Si (0.8 Å from the guest), Ti (2.1 Å from the guest). An atom of Si (2.5 Å from the guest) stands on a site of Ti."}, "D": {"energy, eV": 4.0, "form": "The guest lies off the sites, 0.79 Å from the nearest. Empty or shared sites: Si (0.8 Å from the guest), Ti (2.1 Å from the guest), Ti (2.1 Å from the guest), Si (3.0 Å from the guest). An atom of Si (2.4 Å from the guest) lies off the sites, 2.37 Å from an atom of Si. An atom of Si (2.4 Å from the guest) lies off the sites, 2.37 Å from an atom of Si."}, "E": {"energy, eV": 2.07, "form": "The guest is on a site of Ti, 0.1 Å from its centre. Empty or shared sites: Si (2.7 Å from the guest), Ti (3.4 Å from the guest). An atom of Si (2.6 Å from the guest) lies off the sites, 2.3 Å from an atom of Si."}, "F": {"energy, eV": 2.09, "form": "The guest is on a site of Ti, 0.15 Å from its centre. Empty or shared site: Si (2.7 Å from the guest). An atom of Si (3.8 Å from the guest) stands on a site of Ti."}, "G": {"energy, eV": 4.05, "form": "The guest lies off the sites, 1.01 Å from the nearest. Empty or shared sites: Si (1.0 Å from the guest), Ti (1.8 Å from the guest). An atom of Si (2.4 Å from the guest) stands on a site of Ti."}, "H": {"energy, eV": 3.99, "form": "The guest lies off the sites, 0.77 Å from the nearest. Empty or shared sites: Si (0.8 Å from the guest), Ti (2.8 Å from the guest). An atom of Si (2.5 Å from the guest) stands on a site of Ti."}}, "hops": [{"from": "A", "to": "B", "in which": "an atom of Ti moves 3.32 Å", "top, eV": 5.01}, {"from": "B", "to": "C", "in which": "an atom of Si moves 2.93 Å and the guest moves 2.16 Å", "top, eV": 4.44}, {"from": "C", "to": "D", "in which": "an atom of Si moves 1.36 Å", "top, eV": 4.01}, {"from": "D", "to": "C", "in which": "an atom of Si moves 1.36 Å", "top, eV": 4.01}, {"from": "C", "to": "B", "in which": "an atom of Si moves 2.93 Å and the guest moves 2.16 Å", "top, eV": 4.44}, {"from": "B", "to": "A", "in which": "an atom of Ti moves 3.32 Å", "top, eV": 5.01}, {"from": "A", "to": "E", "in which": "an atom of Si moves 1.83 Å", "top, eV": 2.08}, {"from": "E", "to": "F", "in which": "an atom of Si moves 1.26 Å", "top, eV": 2.24}, {"from": "F", "to": "G", "in which": "the guest moves 1.96 Å", "top, eV": 4.6}, {"from": "G", "to": "H", "in which": "an atom of Si moves 2.95 Å and an atom of Si moves 2.55 Å", "top, eV": 5.02}, {"from": "H", "to": "A", "in which": "an atom of Si moves 3.02 Å and the guest moves 2.86 Å", "top, eV": 5.17}]}, "run_times": ["r²SCAN relaxation of the perfect supercell, in our DFT code (120 atoms): 64 s on 16 vCPUs (AMD EPYC).", "r²SCAN single points at the full cutoff, on the fine mesh with a search for lower electronic states, and on the coarse mesh, in our DFT code, 10 runs (119 to 120 atoms): 22 to 46 s each on one H100.", "single points in PBEsol, RPBE, optB86b-vdW, in our DFT code, 4 runs (119 to 120 atoms): 9 to 58 s each on one H100.", "relaxations of a reference crystal or molecule in each functional, in our DFT code, 8 runs (1 to 8 atoms): 5 to 66 s each on 8 vCPUs (AMD EPYC).", "a search for forms and paths with the learned potential PET-OMat-S 1.0, which only proposes structures (119 atoms): 1,073 s on 8 vCPUs (Intel Xeon).", "a stretch of the search for the lowest path, which is many r²SCAN relaxations and elastic bands, in our DFT code, 3 runs (119 atoms): 632 to 2,743 s each on one H100.", "a search for forms and paths with the learned potential PET-MAD-S 1.6, which only proposes structures (119 atoms): 5,968 s on 8 vCPUs (AMD EPYC).", "a search for single sites' forms with the learned potential PET-OMat-S 1.0, which only proposes structures, 2 runs (119 to 120 atoms): 67 to 320 s each on 4 vCPUs (AMD EPYC).", "r²SCAN relaxations of one site, in our DFT code, 2 runs (119 to 120 atoms): 163 to 164 s each on 8 vCPUs (AMD EPYC, AMD EPYC 9755)."]}